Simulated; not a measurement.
{"formula": "Tl2AgVCl6", "space_group": "C2/m", "property": "Bader charges", "method": {"name": "r²SCAN+U+rVV10 (U = 1 eV on V), with Bader's analysis of the density", "program": "our DFT code", "known_error": "In our tests on over 100 crystals, our DFT code's and VASP's mean charges of an element differed by 0.01 e in the median, and by about 0.3 e at most, in perchlorates, where our DFT code's match a calculation with all the electrons."}, "notes": ["A Bader charge is not an oxidation state: in a salt it's usually smaller, and in an alloy it also counts how the atoms share the space.", "Our own script averages the atoms' charges, and gives any maximum of the density on a bond between two like atoms of a non-metal or metalloid to those atoms.", "The values leave out spin–orbit coupling.", "The remaining notes are on the crystal's structure and ground state.", "In our tests on five chlorides and bromides, the gap in r²SCAN with a U was up to 1.5 eV too narrow.", "r²SCAN+U+rVV10 can choose the wrong magnetic order, or give one to a crystal that really has none.", "With a U, an order of the d orbitals can distort a crystal far more than it really does."], "values": {"mean_charges_e": {"Tl": 0.79, "Ag": 0.62, "V": 1.76, "Cl": -0.66}, "mean_basin_volumes_Å3": {"Tl": 32.9, "Ag": 19.1, "V": 9.1, "Cl": 28.1}}, "structure": {"cell": {"a": 11.955, "b": 6.867, "c": 6.44, "beta": 91.46}, "sites": [["Tl", "4i", 0.3348, 0, 0.6846], ["Ag", "2a", 0, 0, 0], ["V", "2c", 0, 0, 0.5], ["Cl", "4i", 0.1638, 0, 0.2903], ["Cl", "8j", 0.0833, 0.2476, 0.7149]], "relaxed_in": "r²SCAN+U+rVV10 (U = 1 eV on V)", "starting_structure": "a calculated one, made by putting other elements into a structure from the Materials Project or the Crystallography Open Database and relaxing it with the learned potential PET-OMat"}, "ground_state": {"method": "r²SCAN+U+rVV10", "program": "our DFT code", "energy_above_hull_meV_per_atom": 20, "magnetic_order": "antiferromagnetic"}, "notes_on_the_results": {"notes": ["The remaining notes are on the crystal's structure and ground state.", "The crystal's relaxation began in space group P-3m1 with 10 atoms in the primitive cell, and didn't keep that symmetry."]}, "run_times": {"this_property": ["Our DFT code, r²SCAN+U+rVV10 single point with Bader charges (20 atoms, 96 k-points, spin-polarised): 73 s on 16 vCPUs (Intel Xeon)."]}}